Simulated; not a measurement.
{"material": "amorphous SiO₂/largely crystalline HfO₂ with an oxide layer of 50% Hg and 50% Ta", "family": "dipole layers between amorphous silica and largely crystalline hafnia", "design": {"dopant": "Hg", "codopant": "Ta", "share": 50}, "added_cations_1e14_per_cm2": {"Hg": 3.63, "Ta": 3.63}, "method": "Learned potentials made this structure. NEP89 quenched the two films, and PET-MAD relaxed them, and then, with every mass set to 25 u, melted the middle of the stack at 5000 K, held it at 3200 K for 4.5 ps, cooled it to 1400 K in 9 ps and then to 100 K, and relaxed it. r²SCAN at 500 eV (PAW, Γ point, dipole correction) then relaxed it for up to 12 steps, towards 0.12 eV/Å. Atoms tagged 0 stayed where the potentials put them, and those tagged 2 moved as one body. The undoped stacks' and crystalline oxides' values were calculated beforehand in the DFT code, with the same PAW files. A threshold shift is the vacuum step of a blank, which is the same stack with a layer of HfO₂, less this stack's.", "check_against_measurements": "This method missed its check: for six elements, differences between mean shifts were 0.32 V off, where 0.25 was allowed and predicting no change gives 0.44. That supports a large change's direction, and not its size. The other quantities are unchecked. No measured shift was compared for Hg.", "limits": "There is no silicon channel, gate metal or fixed charge, and the layer was put at the interface by hand. The potentials have no explicit long-range electrostatics. PET-MAD's energies favour large dipoles more than r²SCAN's do, so it probably exaggerates differences between layers. The slab's free faces can set its gap. The melt's height is fixed by an assumed volume for each oxide, which the added thickness mostly repeats.", "note": "This is one small glass. Its step scatters from glass to glass by 0.6 to 1.2 V, depending on the layer, so only the mean of many is a prediction. A state's shares are as the DFT code divides it among the atoms, and another division would give other shares.", "zero_of_the_shifts": "The blank only adds HfO₂ to HfO₂, which should shift nothing, yet its vacuum step lies 0.26 ± 0.05 V from that of the stack with no layer, for an unknown cause. So the zero of these shifts is unsure by about that much, and those from the blank were mostly more negative than the measured ones.", "left_out_of_the_mean_because": "the gap was under 0.2 eV", "r2SCAN": {"vacuum_step_hafnia_less_silica_eV": -1.049, "slab_gap_eV": 0.088, "highest_filled_state_shares": {"Si": 0.0, "O": 0.93, "Hf": 0.05, "Hg": 0.02, "Ta": 0.0}, "lowest_empty_state_shares": {"Si": 0.01, "O": 0.55, "Hf": 0.02, "Hg": 0.42, "Ta": 0.01}, "threshold_shift_V": -0.495, "largest_force_left_eV_per_angstrom": 0.87, "dopants": {"Hg": {"effective_coordination_number": 2.05, "oxygen_bond_angstrom": 2.083, "share_of_its_oxygens_on_Si": 0.25, "share_of_its_oxygens_on_Hf": 0.5}, "Ta": {"effective_coordination_number": 4.71, "oxygen_bond_angstrom": 1.93, "share_of_its_oxygens_on_Si": 0.11, "share_of_its_oxygens_on_Hf": 0.74}}, "Si_O_Si_bridges": 43, "oxygens_on_one_Si": 10, "O_O_bonds": 0}, "structure_from_the_learned_potentials": {"cell_angstrom": [10.5, 10.5, 29.0], "elements": "Si O Si Si Si O O O O Si O O Si O O O O O Si O O Si O O Si Si O Si O Si O O O O Si O O Si O Si O O O Si Si O Si Si Si O Si O O O Si O O O O O O O O Si O O O O O Si O O Hf O Hf O O O O O O Hf O O O Hf Hf O Hf O O Hf Hf Hf O O Hf O Hf O O Hf Hf Hf O Hf O O O Hf O O Hf Hf Hf O O O O O O Hf O O Hf O O O O O O O O O O Hf O O Hf Hf O O O O O O Hg O O Ta O O Ta O O O Hg Hg Ta Ta O O O O Hg O", "tags": "0000100111000100000111001101100111011011100001101100001110011011110010002212121222122121222221112111211221222211221221211221112222211111121111111111111111111111111111", "positions_angstrom": [[8.664, 9.329, 6.063], [10.185, 8.838, 6.002], [7.684, 6.596, 5.916], [7.259, 2.282, 8.342], [7.712, 8.865, 11.402], [2.057, 10.131, 5.984], [5.978, 1.662, 7.548], [2.438, 5.787, 10.924], [4.419, 7.26, 11.885], [2.811, 2.384, 8.903], [9.453, 3.037, 5.069], [3.985, 9.291, 7.459], [4.941, 5.082, 6.089], [9.874, 9.971, 9.214], [10.035, 4.465, 7.318], [1.264, 8.725, 8.048], [8.048, 9.364, 7.583], [1.68, 3.224, 8.115], [7.469, 8.053, 8.382], [4.644, 1.092, 11.906], [3.615, 7.317, 9.31], [1.312, 1.008, 11.084], [6.226, 5.941, 5.573], [8.746, 0.332, 5.452], [5.249, 4.358, 9.013], [3.899, 6.426, 10.653], [8.416, 2.32, 7.226], [9.136, 0.561, 10.177], [4.187, 3.163, 9.061], [5.539, 1.998, 6.002], [4.389, 0.881, 5.732], [0.187, 5.879, 12.239], [0.492, 7.657, 10.284], [7.888, 1.358, 9.52], [3.386, 0.126, 6.773], [2.307, 2.068, 10.388], [0.353, 5.069, 9.676], [2.026, 5.938, 5.936], [8.636, 10.192, 11.434], [4.81, 10.009, 11.586], [6.747, 3.701, 8.948], [6.88, 1.986, 5.079], [7.811, 8.13, 5.315], [4.512, 8.522, 8.76], [0.859, 4.606, 8.232], [10.308, 1.531, 10.718], [7.32, 9.984, 15.81], [1.22, 8.806, 6.426], [0.84, 6.15, 10.799], [5.031, 5.295, 10.297], [9.922, 4.499, 5.689], [8.8, 5.603, 5.294], [1.813, 5.718, 7.537], [5.887, 7.891, 8.242], [7.843, 7.897, 14.045], [7.664, 8.725, 16.756], [6.278, 9.402, 11.857], [4.932, 5.23, 7.693], [3.539, 5.602, 5.471], [1.598, 10.027, 10.448], [1.584, 1.011, 12.662], [0.9, 5.006, 5.173], [4.568, 9.607, 10.007], [0.691, 9.06, 9.507], [7.805, 8.153, 9.942], [6.291, 7.534, 14.305], [4.967, 3.49, 5.778], [1.839, 7.519, 5.683], [8.05, 9.504, 14.424], [8.409, 1.913, 5.655], [7.998, 6.759, 7.53], [3.024, 1.074, 8.017], [6.308, 5.094, 22.405], [7.42, 3.344, 22.115], [10.306, 10.443, 19.675], [10.141, 10.342, 21.917], [0.79, 9.964, 18.016], [7.75, 1.595, 23.929], [3.894, 9.545, 12.918], [4.941, 1.591, 23.881], [10.14, 3.337, 21.913], [3.644, 10.341, 23.504], [5.926, 10.315, 18.288], [2.172, 10.34, 22.112], [7.421, 10.346, 22.115], [4.809, 3.106, 19.646], [1.056, 1.591, 22.394], [6.083, 4.529, 14.785], [1.058, 8.591, 22.396], [2.499, 8.592, 23.926], [2.499, 1.594, 23.92], [8.896, 3.341, 23.502], [1.058, 5.09, 22.395], [2.179, 5.099, 17.748], [0.968, 5.135, 20.32], [9.222, 1.955, 18.905], [6.309, 8.595, 22.403], [0.544, 8.154, 16.063], [2.311, 8.565, 17.098], [8.381, 10.138, 19.228], [4.892, 10.344, 21.921], [7.156, 8.62, 18.661], [4.383, 7.686, 13.883], [8.895, 10.344, 23.504], [7.752, 5.092, 23.931], [7.334, 1.471, 18.441], [10.193, 1.592, 23.873], [4.942, 5.093, 23.879], [2.17, 6.841, 22.113], [6.305, 1.594, 22.404], [5.968, 8.609, 20.312], [6.094, 5.15, 20.274], [3.644, 6.84, 23.505], [3.642, 3.341, 23.504], [4.448, 10.227, 19.786], [10.139, 6.84, 21.913], [4.942, 8.591, 23.876], [3.656, 4.821, 19.291], [2.499, 5.091, 23.925], [3.487, 8.526, 19.991], [6.296, 1.688, 20.234], [8.898, 6.842, 23.504], [7.752, 8.598, 23.93], [0.832, 1.562, 20.335], [4.498, 6.772, 19.685], [2.918, 0.491, 15.428], [4.891, 6.842, 21.92], [10.194, 5.089, 23.87], [4.891, 3.342, 21.921], [2.171, 3.343, 22.108], [10.194, 8.587, 23.873], [3.552, 4.373, 16.492], [0.498, 8.577, 20.267], [8.984, 4.826, 19.725], [3.489, 10.138, 17.78], [10.245, 6.72, 19.855], [6.902, 3.57, 18.322], [7.42, 6.845, 22.12], [3.408, 1.151, 13.538], [10.467, 3.318, 19.711], [0.88, 5.292, 15.798], [0.528, 6.504, 18.028], [7.742, 0.902, 16.489], [8.396, 7.219, 19.369], [8.2, 7.777, 12.462], [1.11, 3.521, 18.155], [7.748, 4.016, 13.868], [3.739, 5.767, 14.047], [4.717, 2.116, 14.929], [4.489, 0.744, 16.504], [9.393, 3.344, 13.028], [5.697, 10.124, 15.552], [7.457, 5.334, 18.674], [4.942, 2.125, 17.729], [8.543, 5.695, 17.15], [3.123, 6.976, 18.012], [1.327, 4.444, 13.118], [0.207, 0.495, 16.297], [10.104, 6.542, 16.189], [4.268, 4.137, 14.828], [3.32, 8.217, 15.478], [8.886, 6.873, 14.74], [2.892, 3.211, 13.669], [6.036, 6.786, 18.317], [10.015, 1.863, 14.312], [3.66, 1.583, 20.02]]}, "structure_after_r2SCAN": {"cell_angstrom": [10.5, 10.5, 29.0], "elements": "Si O Si Si Si O O O O Si O O Si O O O O O Si O O Si O O Si Si O Si O Si O O O O Si O O Si O Si O O O Si Si O Si Si Si O Si O O O Si O O O O O O O O Si O O O O O Si O O Hf O Hf O O O O O O Hf O O O Hf Hf O Hf O O Hf Hf Hf O O Hf O Hf O O Hf Hf Hf O Hf O O O Hf O O Hf Hf Hf O O O O O O Hf O O Hf O O O O O O O O O O Hf O O Hf Hf O O O O O O Hg O O Ta O O Ta O O O Hg Hg Ta Ta O O O O Hg O", "tags": "0000100111000100000111001101100111011011100001101100001110011011110010002212121222122121222221112111211221222211221221211221112222211111121111111111111111111111111111", "positions_angstrom": [[8.664, 9.329, 6.063], [10.185, 8.838, 6.002], [7.684, 6.596, 5.916], [7.259, 2.282, 8.342], [7.774, 8.751, 11.406], [2.057, 10.131, 5.984], [5.978, 1.662, 7.548], [2.456, 5.643, 10.748], [4.254, 7.12, 11.967], [2.812, 2.384, 8.902], [9.453, 3.037, 5.069], [3.985, 9.291, 7.459], [4.941, 5.082, 6.089], [9.882, 9.916, 9.29], [10.035, 4.465, 7.318], [1.264, 8.725, 8.048], [8.048, 9.364, 7.583], [1.68, 3.224, 8.115], [7.469, 8.053, 8.382], [4.774, 0.963, 11.911], [3.609, 7.334, 9.333], [1.362, 0.911, 11.062], [6.226, 5.941, 5.573], [8.746, 0.332, 5.452], [5.256, 4.36, 9.009], [3.882, 6.376, 10.626], [8.416, 2.32, 7.226], [9.121, 0.517, 10.21], [4.176, 3.176, 9.103], [5.539, 1.998, 6.002], [4.389, 0.881, 5.732], [0.334, 5.733, 12.246], [0.536, 7.586, 10.308], [7.93, 1.366, 9.525], [3.386, 0.126, 6.773], [2.312, 2.014, 10.396], [0.286, 5.024, 9.665], [2.026, 5.938, 5.936], [8.537, 10.179, 11.456], [4.892, 9.86, 11.628], [6.746, 3.692, 8.956], [6.88, 1.986, 5.079], [7.811, 8.13, 5.315], [4.512, 8.522, 8.76], [0.859, 4.606, 8.232], [10.322, 1.416, 10.856], [7.599, 9.714, 15.77], [1.22, 8.806, 6.426], [0.87, 6.053, 10.771], [5.08, 5.323, 10.286], [9.922, 4.499, 5.689], [8.8, 5.603, 5.294], [1.813, 5.718, 7.537], [5.887, 7.891, 8.242], [8.055, 7.688, 13.976], [7.869, 8.39, 16.644], [6.297, 9.113, 11.903], [4.932, 5.23, 7.693], [3.539, 5.602, 5.471], [1.652, 9.95, 10.43], [1.67, 0.829, 12.669], [0.9, 5.006, 5.173], [4.626, 9.56, 10.042], [0.703, 8.984, 9.518], [7.853, 8.109, 9.928], [6.494, 7.336, 14.209], [4.967, 3.49, 5.778], [1.839, 7.519, 5.683], [8.3, 9.304, 14.356], [8.409, 1.913, 5.655], [7.998, 6.759, 7.53], [3.024, 1.074, 8.017], [6.655, 4.62, 22.365], [7.767, 2.871, 22.075], [10.565, 9.984, 19.676], [10.488, 9.868, 21.877], [1.052, 9.638, 17.96], [8.097, 1.122, 23.889], [4.009, 9.444, 12.997], [5.288, 1.118, 23.841], [10.487, 2.864, 21.873], [3.991, 9.868, 23.464], [6.205, 9.888, 18.242], [2.519, 9.867, 22.072], [7.768, 9.873, 22.075], [5.218, 2.731, 19.694], [1.403, 1.118, 22.354], [6.173, 4.233, 15.422], [1.405, 8.118, 22.356], [2.846, 8.119, 23.886], [2.846, 1.12, 23.88], [9.243, 2.868, 23.462], [1.405, 4.617, 22.355], [2.423, 4.64, 18.244], [1.325, 4.668, 20.215], [9.487, 1.444, 18.956], [6.656, 8.122, 22.363], [0.907, 7.666, 16.09], [2.566, 8.133, 17.173], [8.652, 9.639, 19.184], [5.239, 9.871, 21.881], [7.41, 8.167, 18.553], [4.56, 7.512, 13.917], [9.242, 9.87, 23.464], [8.099, 4.619, 23.891], [7.635, 0.981, 18.432], [10.54, 1.119, 23.833], [5.289, 4.619, 23.839], [2.517, 6.368, 22.073], [6.652, 1.121, 22.364], [6.301, 8.082, 20.252], [6.456, 4.706, 20.244], [3.991, 6.367, 23.465], [3.989, 2.868, 23.464], [4.769, 9.927, 19.772], [10.486, 6.367, 21.873], [5.289, 8.118, 23.836], [4.017, 4.409, 19.507], [2.846, 4.618, 23.885], [3.836, 8.177, 19.982], [6.563, 1.143, 20.199], [9.245, 6.368, 23.464], [8.099, 8.124, 23.89], [1.137, 1.086, 20.293], [4.86, 6.426, 19.731], [2.95, 0.401, 15.457], [5.238, 6.368, 21.88], [10.541, 4.616, 23.83], [5.238, 2.868, 21.881], [2.518, 2.87, 22.068], [10.541, 8.113, 23.832], [3.515, 4.026, 16.648], [0.792, 8.102, 20.153], [9.284, 4.378, 19.674], [3.71, 9.813, 17.781], [10.491, 6.262, 19.796], [7.162, 3.065, 18.395], [7.767, 6.372, 22.08], [3.591, 1.072, 13.521], [10.717, 2.815, 19.699], [0.717, 4.836, 15.296], [0.735, 5.895, 17.958], [8.196, 0.563, 16.462], [8.692, 6.754, 19.2], [8.417, 7.67, 12.39], [1.348, 2.998, 18.118], [7.823, 3.642, 14.538], [4.024, 5.567, 14.23], [4.874, 1.867, 14.944], [4.645, 0.427, 16.501], [9.416, 3.079, 13.534], [5.985, 9.978, 15.538], [7.739, 4.875, 18.614], [5.189, 1.733, 17.691], [8.742, 5.142, 17.025], [3.327, 6.541, 18.157], [1.549, 4.336, 13.078], [0.918, 0.587, 16.373], [10.29, 6.112, 16.086], [4.362, 3.92, 15.05], [3.7, 8.072, 15.611], [9.05, 6.67, 14.716], [3.052, 3.059, 13.704], [6.314, 6.314, 18.261], [10.31, 1.313, 13.884], [3.977, 1.237, 19.988]]}, "run_times": ["melt and quench of 2 cells with the learned potential PET-MAD, 64 runs (166 atoms): 2,967 to 5,848 s each on 4 vCPUs (AMD EPYC, Intel Xeon).", "r²SCAN relaxation, 120 runs (166 atoms): 178 to 1,209 s each on 16 vCPUs (AMD EPYC, Intel Xeon).", "HSE06 single point, 3 runs (166 atoms): 631 to 930 s each on 16 vCPUs (AMD EPYC, Intel Xeon)."]}